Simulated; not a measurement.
{"what": "Modifying a surface, as before an etch: added HCl, on bare bixbyite In₂O₃(111)", "coverage": "1 HCl molecule in the cell, which is 0.6 per nm², or 1 for each (1×1) cell of the unreconstructed face", "series": "The coverage changes, through 1, 3, 6, 9, 12 and 18 in the cell.", "method": "Plane-wave PAW DFT in our DFT code, with a smooth cutoff centred on 570 eV, a Γ-centred 2×2 mesh, a dipole correction, and Gaussian smearing of 0.02 eV, extrapolated to zero. Slabs and gases were relaxed in r²SCAN+rVV10. RPBE, rev-vdW-DF2 and HSE06 are single points on the r²SCAN+rVV10 structures and lattice, and of those only rev-vdW-DF2 has dispersion. The cell keeps the untreated lattice, so a modified layer can be strained. Energies have no zero-point, thermal or spin–orbit terms, and none is a barrier. Each slab's energy had a search for lower electronic states, spin-polarised ones included (a lighter one in HSE06). Each gas is the lowest of a few shapes, in each functional's own lowest spin, which needn't be the measured ground state.", "starting_surface": "In₄₈O₇₂, over 177.7 Å². The slab was cut from the bulk crystal, with 3 trilayers, of which the lowest is held. Its back is bare and relaxed.", "search": "Basin hopping with short anneals, on the learned potentials PET-MAD-XS and PET-MAD-S (1.6), which have no spin, tried 5,799 structures, with the added atoms on the surface, in its bonds and beneath it. The lowest structures with other added elements were also tried here, first on a learned potential. The surface's own atoms could move, but none was added or lost. A structure didn't count if a molecule had come off (but for a hydride that hydrogen bonds hold), if two like added atoms had bonded, if one lay among the held atoms, or if it stood over 6 Å above the starting top. DFT calculated 10 of them and relaxed 6, with PET-MAD-S choosing the optimiser's steps. The lowest in this cell needn't be the real surface's form, nor one that it can reach.", "known_errors": "This surface's values haven't been checked against measurements. On elemental metals, r²SCAN+rVV10 overbound 14 measured adatoms by a mean 12% of their bonds (0.41 eV), and RPBE erred by 5%. Against nine measured enthalpies of reactions among main-group gases, the bare electronic energies were off by a mean 2% (0.16 eV) in r²SCAN+rVV10, 8% in RPBE, 5% in rev-vdW-DF2 and 2% in HSE06. Against four of tungsten's fluorides, which also lack spin–orbit coupling, r²SCAN+rVV10 overbound by a mean 7% (0.9 eV). Removal energies haven't been checked against measurements, and aren't etch rates. They can jump by several eV between coverages, with how well the hole heals. Of about 1,600 whose remaining atoms another calculation also reached, a fifth were over 10% lower with the rest in its lowest known form. RPBE's removal energies can be far below the others'. In one test each on Si, TiN and HfO₂, relaxing the slabs in RPBE at its own volume raised them by 1, 5 and 19% (up to 0.65 eV), which closed under a fifth of that difference. A second search, twice as hard and from another seed, ended over 0.05 eV a cell above or below the first in 3 of 78 plain overlayers, and in 33 of 76 rebuilt layers. Those 33 differed by a median 3% of the mean reaction energy (0.04 eV), and four by over 10%. On the same structures and one k-point, VASP differed from our DFT code by a mean 0.7% in both 173 reaction energies (0.01 eV) and 100 removal energies (0.03 eV).", "lowest_structure_in_r²SCAN+rVV10": "The added atoms lie on the surface, and break none of its back bonds. Still whole: 0 of the 1 HCl.", "reaction_energies_eV (negative is downhill)": [{"reaction": "HCl(g) → HCl(surface, split or whole)", "mean_from_the_starting_surface": {"r²SCAN+rVV10": -2.81, "RPBE": -1.89, "rev-vdW-DF2": -2.43, "HSE06": -2.45}, "methods_on_its_sign": "they agree"}], "the_modified_layer": {"about": "All in r²SCAN+rVV10, as means over each group. For the surface's own atoms, two numbers are the values before and after the modification. Bonds are judged by distance. A back bond joins two of the starting surface's atoms, other than H and terminal groups, and counts as broken once it's 25% longer or another atom has gone into it. ICOHP (more negative for a stronger covalent bond, and not a bond energy) and the bond order ICOBI come from our DFT code's own, still provisional projection, and compare only between bonds of the same elements. Bader's charges are left out where their basins are in doubt. Löwdin's depend on the projection, and show only trends.", "added_atoms": [{"atoms": "1 Cl, bonded to 2 In", "height_over_those_Å": 1.78, "Bader_charge_e": -0.69, "Löwdin_charge_e": -0.33, "Cl–In": {"length_Å": 2.731, "range_Å": [2.65, 2.82], "ICOHP_eV": -2.63, "ICOBI": 0.37}}, {"atoms": "1 H, bonded to 1 O", "height_over_those_Å": 0.96, "Bader_charge_e": 0.59, "Löwdin_charge_e": 0.42, "H–O": {"length_Å": 0.964, "ICOHP_eV": -9.32, "ICOBI": 0.82}}], "lowest_and_highest_added_atom_over_the_starting_top_Å": [0.84, 1.07], "mean_distance_to_the_nearest_like_added_atom_Å": {"H": 14.32, "Cl": 14.32}, "the_surface's_atoms": [{"atoms": "2 In, bonded to 1 Cl of the added atoms", "rise_Å": 0.1, "Bader_charge_e": [1.9, 1.93], "change_of_Löwdin_charge_e": -0.04, "back_bonds_an_atom": {"before": 5.0, "kept": 5.0}, "kept_back_bonds": {"to": "O", "length_Å": [2.152, 2.185], "ICOHP_eV": [-3.83, -3.52], "ICOBI": [0.484, 0.427]}}, {"atoms": "1 O, bonded to 1 H of the added atoms", "rise_Å": 0.11, "Bader_charge_e": [-1.24, -1.26], "change_of_Löwdin_charge_e": 0.07, "back_bonds_an_atom": {"before": 3.0, "kept": 3.0}, "kept_back_bonds": {"to": "In", "length_Å": [2.138, 2.301], "ICOHP_eV": [-4.13, -2.62], "ICOBI": [0.532, 0.313]}}], "broken_back_bonds_in_the_cell": 0}, "levels_eV": {"about": "The edges are the highest filled and lowest empty levels on the mesh, from the vacuum over the top face. The whole slab's are often states of its untreated back. They are a thin slab's, which may be surface states, and aren't the bulk's ionisation energy or electron affinity.", "edges": {"r²SCAN+rVV10": {"before": {"whole_slab": [-6.5, -5.09]}, "after": {"whole_slab": [-6.47, -5.05]}}, "HSE06": {"before": {"whole_slab": [-7.18, -4.8]}, "after": {"whole_slab": [-7.17, -4.76]}}}, "rise_of_the_vacuum_level_over_the_held_atoms'_potential": {"r²SCAN+rVV10": -0.03, "RPBE": -0.01, "rev-vdW-DF2": -0.04, "HSE06": -0.02}}, "other_structures": {"others_that_r²SCAN+rVV10_relaxed_to_within_0.01_to_0.2_eV_a_cell": 2, "some_with_other_sites_or_bonds (which needn't be the next lowest)": [{"r²SCAN+rVV10_energy_above_this_one_eV_a_cell": 0.3, "added_atoms": "1 Cl bonded to 3 In; 1 H bonded to 1 O. Broken bonds of the surface's own: 0."}, {"r²SCAN+rVV10_energy_above_this_one_eV_a_cell": 1.15, "added_atoms": "1 Cl bonded to 2 In; 1 H bonded to 1 O. Broken bonds of the surface's own: 2."}]}, "structure": {"about": "Relaxed in r²SCAN+rVV10, in Cartesian Å, and without its 58 deepest atoms.", "cell": [[14.324, 0.0, 0.0], [-7.162, 12.405, 0.0], [0.0, 0.0, 27.0]], "added": ["H 5.45 11.32 11.02", "Cl 1.97 11.59 10.79"], "others": ["O 5.44 11.42 10.06", "O 0.06 1.99 9.93", "O -5.47 11.37 9.91", "O 10.88 2.27 9.62", "O 3.66 1.84 9.58", "O 6.92 8.32 9.57", "O 8.98 4.99 9.48", "O 5.53 5.29 9.47", "O 7.00 2.14 9.47", "O 3.82 8.23 9.44", "O -1.94 4.98 9.44", "O -1.85 11.59 9.42", "In 5.19 3.19 9.09", "In 10.89 0.19 9.09", "In 7.35 6.32 9.08", "In 8.95 2.89 9.06", "In 0.05 0.04 9.05", "In 1.81 2.74 8.99", "In 8.62 9.49 8.96", "In 7.18 0.03 8.93", "In -1.55 2.95 8.88", "In 3.68 6.25 8.85", "In -3.79 12.25 8.84", "In 10.72 6.08 8.84", "In 5.36 9.50 8.74", "In 2.10 9.16 8.68", "In -0.33 6.05 8.62", "O 1.54 6.98 8.60", "In -1.77 9.67 8.59", "O -1.92 7.59 8.58", "O 0.34 10.23 8.43", "O 3.23 4.23 8.36", "O 9.20 7.50 8.34", "O 9.06 0.77 8.19", "O 0.33 4.03 8.11", "O 3.61 10.69 8.10", "O -3.85 10.10 8.09", "O 12.65 0.87 7.97", "O 7.08 10.56 7.88", "O 1.65 0.94 7.85", "O 5.51 3.12 6.98", "O 7.10 6.08 6.98", "O 8.86 3.28 6.97", "O 6.83 0.06 6.73", "O 3.80 6.45 6.72", "O 10.86 5.88 6.71", "O -1.94 3.37 6.62", "O -3.26 12.37 6.57", "O 5.19 9.02 6.55", "O 1.92 9.00 6.51", "O -0.31 6.28 6.49", "O -1.59 9.52 6.45", "In 3.79 4.28 6.20", "In 8.97 6.98 6.18", "In 8.69 1.16 6.14", "In 0.30 10.46 6.13", "In 1.74 6.93 6.13", "In -2.05 7.44 6.11", "In -0.01 4.13 5.98", "In 3.57 10.35 5.97", "In 7.16 4.15 5.97", "In -3.58 10.33 5.97"]}, "beyond_DFT": {"method": "The RPA is exact exchange and the random-phase approximation's correlation on PBEsol's orbitals, in our DFT code, as single points without spin on the r²SCAN+rVV10 structures, and rSE adds renormalised single excitations. The slabs have one shifted k-point, or 2×2 where that needed a large correction, and 10 Å or more of vacuum, and the response a cutoff of 200 eV, with our DFT code's own corrections for the mesh and that cutoff. A 2×2 mesh moved three such energies by at most 2%, and six with large corrections by 1 to 22% (about 0.02 eV at most). 400 eV moved three on Si(100) by about 1%. These values haven't been checked against measurements.", "k_mesh": "1×1", "reaction": "HCl(g) → HCl(surface, split or whole)", "mean_from_the_starting_surface_eV": {"RPA": -2.48, "RPA+rSE": -2.49}}, "run_times": ["r²SCAN+rVV10 relaxation of the starting surface in our DFT code, with other functionals' single points (120 atoms): 1,735 s on 16 vCPUs (Intel Xeon).", "r²SCAN+rVV10 relaxations of a gas in our DFT code, with other functionals' single points (2 atoms): 291 s on 8 vCPUs (AMD EPYC).", "relaxations with the treatment undone, on the learned potential PET-MAD-S (1.6): 31 s on 16 vCPUs (AMD EPYC).", "HSE06 single points in our DFT code, from r²SCAN+rVV10's states, 2 runs (120 to 122 atoms): 52 to 53 s each on one H200.", "basin hopping on the learned potentials PET-MAD-XS and PET-MAD-S (1.6), 2 runs (122 atoms): 1,263 to 2,279 s each on 16 vCPUs (AMD EPYC, Intel Xeon).", "r²SCAN+rVV10 relaxations of a coverage's candidates in our DFT code, with other functionals' single points (122 atoms): 1,788 s on 16 vCPUs (AMD EPYC).", "relaxations with a learned potential, and not DFT (122 atoms): 1 s on one shared H100.", "a look for atoms to remove, on the learned potential PET-MAD-S (1.6): 2 s on 16 vCPUs (Intel Xeon).", "the RPA on PBEsol's orbitals, in our DFT code, 2 runs (120 to 122 atoms): 86 to 87 s each on one H200.", "the RPA on PBEsol's orbitals, in our DFT code (2 atoms): 12 s on one H100."]}